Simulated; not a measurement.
{"formula": "CdBeSe2", "space_group": "Pmn2_1", "property": "second-order optical susceptibility", "method": {"name": "r²SCAN perturbation theory to third order, for the electrons at low frequency with the ions held", "program": "The DFT code, with our own scripts for the figures over directions", "known_error": "In our tests on 17 crystals with gaps over 1.5 eV in r²SCAN, a main entry was typically 15% from the one measured with infrared light and at worst 3 times it, in NaNO₂, and small entries were far rougher."}, "notes": ["The response has local fields but no excitons, and keeps r²SCAN's own gap, which is about 1.9 eV on its k-mesh, though a mesh can miss the band edges.", "d is half of χ⁽²⁾, in Voigt's notation with x, y and z along a, b and c. Symmetry, and Kleinman's at low frequency, gives the entries that aren't listed, and all change sign in the inverted crystal.", "A powder's d is Kurtz and Perry's root mean square over orientations, which ignores phase matching. The largest d is a size, without its sign.", "Miller's ratio is the powder's d over the cube of the mean linear susceptibility.", "The remaining notes are on the crystal's structure and ground state.", "The gap in r²SCAN is typically 20 to 30% too narrow, by our tests."], "structure": {"cell": {"a": 3.918, "b": 8.101, "c": 5.614}, "sites": [["Cd", "2a", 0, 0.1479, 0], ["Be", "2a", 0, 0.6087, 0.001], ["Se", "2a", 0, 0.4086, 0.2799], ["Se", "2a", 0, 0.8492, 0.1897]], "relaxed_in": "r²SCAN", "starting_structure": "a calculated one from the Alexandria database"}, "values": {"powder_d_pm_per_V": 12.5, "largest_d_with_pump_and_harmonic_polarised_alike_pm_per_V": 20.7, "light_polarised_for_that_d": "at θ = 54° from z and φ = 90° from x", "d_pm_per_V": {"d32": 17.5, "d31": -10.7, "d33": 2.57}, "refractive_indices_for_light_polarised": {"along a": 2.43, "along b": 2.544, "along c": 2.463}, "miller_ratio_pm_per_V": 0.092}, "ground_state": {"method": "r²SCAN", "program": "dft", "energy_above_hull_meV_per_atom": 57, "magnetic_order": "none"}, "run_times": {"this_property": ["r²SCAN DFPT Raman tensors and χ⁽²⁾ with their ground state (8 atoms, 72 k-points, 440-point k-mesh for the density and further k-points of its own for the field's response): 4.9 min on 16 vCPUs (Intel Xeon)."]}}